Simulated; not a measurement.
{"formula": "HfMn6Sn6", "space_group": "P6/mmm", "property": "dilute substitutional solute", "of": {"solute": "In"}, "method": {"name": "r²SCAN supercell, relaxed in a fixed cell and corrected for its strain", "program": "dft", "known_error": "In pure non-magnetic metals, plain r²SCAN missed 22 measured heats of solution by 0.13 eV on average and up to 0.5, 32 changes of volume by 0.6 Å³ and up to 3.8, with transition metals' the worst, and 18 bindings with a vacancy by 0.07 eV and up to 0.2, and all three heats at saturation were 0.3 to 0.7 eV too high; no compound was checked; no magnet was checked in this functional."}, "notes": ["One atom of In took the place of one of Sn or Hf or Mn in an antiferromagnetic supercell of 78 atoms that repeats every 9.6 Å, and the atoms were relaxed in the fixed cell. Each of five unlike sites was calculated.", "An element's sites are numbered in the order in which the structure lists them.", "The values leave out spin–orbit coupling.", "The remaining notes are on the crystal's structure and ground state.", "r²SCAN can give a metal moments that are too large, or that the real one lacks, and can choose the wrong order.", "r²SCAN's large moments on Mn made several metals' volumes over 5% too large in our tests."], "structure": {"cell": {"a": 5.544, "c": 9.123}, "sites": [["Hf", "1a", 0, 0, 0], ["Mn", "6i", 0.5, 0, 0.2449], ["Sn", "2c", "1/3", "2/3", 0], ["Sn", "2d", "1/3", "2/3", 0.5], ["Sn", "2e", 0, 0, 0.3279]], "relaxed_in": "r²SCAN", "starting_structure": "a calculated one from the Materials Project"}, "values": {"replaces": "Sn", "site": ["Sn", "2d", "1/3", "2/3", 0.5], "heat_of_solution_from_its_element_eV": -0.1, "chemical_potential_of_the_replaced_atom_for_that_heat_from_its_element_eV": 0.0, "heat_of_solution_at_saturation_eV": -0.06, "change_of_volume_Å3_per_solute_atom": 2.8}, "ground_state": {"method": "r²SCAN", "program": "dft", "energy_above_hull_meV_per_atom": 13, "magnetic_order": "antiferromagnetic"}, "notes_on_the_results": {"notes": ["Its heat of solution on Sn2 is −0.10 eV, counted from tetragonal In (space group I4/mmm), so dissolving it gives off heat. That is for the growth of the host that favours the solute most, with a chemical potential, counted from the element at 0 K, of 0.00 eV for Sn, in equilibrium with solid HfSn₂ from the Materials Project and solid Hf₅Sn₄ from the Materials Project. The heat would be 0.15 eV on Sn1, 0.15 eV on Sn3, 1.09 eV on Hf and 1.09 eV on Mn, in the growth that favours each. At saturation the heat on Sn2 is −0.06 eV, with chemical potentials, counted from the elements at 0 K, of −0.04 eV for In and 0.00 eV for Sn, in equilibrium with solid HfSn₂ from the Materials Project, solid Hf₂In₅ from the Materials Project and solid Hf₅Sn₄ from the Materials Project. With little or no cost even then, it may dissolve far beyond the dilute limit, or form a compound that isn't listed.", "With the In on Sn2, relaxing moves the nearest atoms: 6 Mn by 0.03 Å outwards; 3 Sn by 0.03 Å inwards. The In stays on the site, and as nearest neighbours has 6 Mn at 2.85 Å and 3 Sn at 3.17 Å. By the cell's stress and the host's bulk modulus, each atom of In would swell the crystal by 2.8 Å³, or 15% of a mean atom's volume. The In itself has next to no moment. The cell has a net moment of 1.21 μB.", "On Sn1 the In would change the volume by +3.7 Å³, has next to no moment, and has 6 Mn at 2.78 Å, 3 Sn at 3.13 Å and 3 Hf at 3.29 Å. On Sn3 it would change the volume by +1.8 Å³, has a moment of 0.11 μB, and has 6 Mn at 2.90 Å, 1 Hf at 3.01 Å and 1 Sn at 3.10 Å. On Hf it would change the volume by +10.2 Å³, has next to no moment, and has 8 Sn at 3.01 to 3.31 Å and 12 Mn at 3.61 Å. On Mn it would change the volume by +9.8 Å³, has next to no moment, and has 4 Mn at 2.77 Å and 6 Sn at 2.88 to 3.04 Å.", "No site between the atoms was calculated. Each cell was relaxed again after the In had been pushed 0.3 Å off its place, so that no symmetry could hold it. That gained no more than 0.02 eV. A lower form may still have been missed. Zero-point motion and the entropy of vibrations are left out."]}, "run_times": {"this_property": ["Choice of a supercell: 1 s on 16 vCPUs (AMD EPYC).", "r²SCAN single point, 8 runs (spin-polarised): from 50 s (26 atoms, 432 k-points) to 10 min (78 atoms, 144 k-points) on 16 vCPUs (AMD EPYC), summing to 37 min.", "r²SCAN relaxation in a fixed cell, 15 runs (78 atoms, 18 k-points, spin-polarised): from 1.8 min (4 steps) to 7.3 min (6 steps) on 16 vCPUs (AMD EPYC), summing to 57 min.", "Together these used 25 vCPU-hours.", "Its runs, timed or not, include those on the perfect crystal, but not any shared ones behind its elements' energies and its competing phases."]}}